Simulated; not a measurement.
{"formula": "Sb2Te3", "space_group": "C2/m", "property": "point defect", "of": {"defect": "Dy on Sb's site", "site": ["Sb", "4i", 0.2352, 0, 0.6837]}, "method": {"name": "HSE06 supercell at one k-point, with the atoms held where r²SCAN+rVV10 left them after a search in PBEsol, and corrected for its size, with the 4f electrons of Dy held in the core, as many as Dy³⁺ has", "program": "VASP 6.6.1, with our DFT code for the band gap and the permittivities, our DFT code for the step to the valence-band top, and pydefect 0.10.1 for the correction", "known_error": "This sort of defect wasn't checked systematically, but donors' levels deeper than 0.1 eV were 0.3 eV from measured ones on average, and anion vacancies' 0.5 eV; any level at which the 4f shell of Dy gains or loses an electron is missing, and so is any charge that needs one. Any check of this hybrid's levels against measurement, here or in the notes, used r²SCAN's step from the supercell's highest filled level to the valence-band top. None was repeated with the hybrid's own step, which is used here. That step is calculated in our DFT code, and is taken to be the same in VASP."}, "notes": ["Charges from +2 to −2 were calculated, in a supercell of 50 atoms whose images lie 10.2 Å apart. There, at one mean-value k-point, away from Γ, VASP relaxed 16 defect structures with PBEsol, and then, with r²SCAN+rVV10, the best at each charge that the defect held. A relaxation stops, often at its first step in the second functional, once it is predicted to gain under 4 meV more in the first or 8 meV in the second, and that gain is counted. One that runs out of steps may have up to 50 meV left. The size correction (after Kumagai and Oba) uses a static permittivity of 17 to 183 by axis, from our DFT code's perturbation theory with r²SCAN. That functional gives this crystal a direct gap of only 0.43 eV, so the permittivity is a rough one, from a coarse k-mesh that avoids the points of high symmetry. Of two sites it is on the one that is lowest at a charge of 0, by 0.19 eV in PBEsol. Its other charges were started only there, and on another site its levels may differ.", "An electron that might trap itself beside it wasn't sought. Only the nearest neighbours are listed, so longer bonds may be left out.", "The remaining notes are on the crystal's structure and ground state.", "Without spin–orbit coupling, a narrow gap in r²SCAN+rVV10 of a compound of Sb, Te, Hg or Tl can be too wide as well as too narrow.", "With spin–orbit coupling a gap in r²SCAN+rVV10 is usually too narrow, so it needn't be nearer the real one than the gap without."], "caution": "Some of these results are doubtful; see the notes after them.", "structure": {"cell": {"a": 15.457, "b": 4.247, "c": 10.175, "beta": 95.4}, "sites": [["Sb", "4i", 0.0185, 0, 0.2855], ["Sb", "4i", 0.2352, 0, 0.6837], ["Te", "4i", 0.1698, 0, 0.1454], ["Te", "4i", 0.3638, 0, 0.5035], ["Te", "4i", 0.427, 0, 0.1381]], "relaxed_in": "r²SCAN+rVV10", "starting_structure": "a calculated one from the Materials Project"}, "values": {"host_band_gap_eV": 0.52, "stable_charges": [2, 0], "transition_levels": [{"charges": "+2/0", "above_valence_band_eV": null, "below_conduction_band_eV": null}]}, "ground_state": {"method": "r²SCAN+rVV10", "program": "our DFT code", "energy_above_hull_meV_per_atom": null, "magnetic_order": "none"}, "notes_on_the_results": {"notes": ["VASP then ran HSE06 on four of the defect's structures and on the perfect cell, with the atoms held. Those are the states that were stable in r²SCAN or might become so, and the hybrid hasn't tested any other charge. The valence-band top is the perfect cell's highest level, moved by HSE06's own step from its k-point to the true top, and the gap of 0.5 eV is HSE06's by our DFT code. These values leave out spin–orbit coupling, which narrows the ground state's gap by 0.11 eV. The step from the perfect cell's highest filled level to the valence-band top is 0.30 eV, by two HSE06 runs in our DFT code on r²SCAN+rVV10's structures: the perfect supercell at its one k-point, and the crystal's own cell on a k-mesh. Having only one k-point shifts that level, usually downwards through the exact exchange, and counting the step from it cancels that error.", "As the Fermi level rises through the gap, the defect's charge goes from +2 to 0. No negative state was found to be stable in the gap (though the crossing (0/−2) lies only 0.16 eV inside the conduction band).", "At a charge of 0, it has 7 Te at 3.05 to 3.33 Å, where Sb had 5 Te at 2.83 to 3.15 Å, and lies 0.4 Å off the site. At a charge of +2, it has 7 Te at 3.04 to 3.35 Å and 1 Sb at 3.70 Å, where Sb had 5 Te at 2.83 to 3.15 Å, and lies 0.5 Å off the site.", "The 4f electrons of Dy are held in the core, so any band edge, level or trapping that they would bring is left out. That near the valence-band top, and at so high a charge, (+2/0) may not lie in the gap at all, given the error of the correction for the cell's size.", "With two or more holes, this defect may have a lower structure than the search found, since the atoms around it can then bond or move in more ways than were tried. So the values that this is likeliest to change aren't given, and the others are for the structures that were found."]}, "run_times": {"this_property": ["Our DFT code, r²SCAN single point, 2 runs (10 atoms): 9 s (36 k-points) and 16 s (120 k-points) on 4 vCPUs (AMD EPYC).", "Our DFT code, r²SCAN single point with band energies, 4 runs (10 atoms, 81 k-points): from 7 s (bands at 68 k-points) to 13 s (bands at 132 k-points) on 16 vCPUs (AMD EPYC), summing to 39 s.", "Our DFT code, r²SCAN single point with band energies, 3 runs (10 atoms): from 7 s (60 k-points, bands at 4 k-points) to 18 s (81 k-points, bands at 30 k-points) on 4 vCPUs (AMD EPYC), summing to 38 s.", "Our DFT code, HSE06 single point with band energies (10 atoms, 60 k-points, bands at 11 k-points): 5.7 min on 16 vCPUs (AMD EPYC).", "Our DFT code, r²SCAN DFPT permittivity and Born charges with their ground state (10 atoms, 30 k-points): 2.9 min on 16 vCPUs (AMD EPYC).", "Our DFT code, r²SCAN DFPT Γ-point phonons with their ground state (10 atoms, 30 k-points): 6.9 min on 16 vCPUs (AMD EPYC).", "pydefect, finite-size charge corrections, 20 runs: 2 to 5 s each on 4 vCPUs, summing to 52 s.", "Our DFT code, HSE06 single point of the perfect supercell for the step to the valence-band top (50 atoms, 1 k-point): 73 s on 16 vCPUs (Intel Xeon).", "Our DFT code, HSE06 single point with band edges for the step to the valence-band top (10 atoms, 72 k-points): 1.8 min on 16 vCPUs (Intel Xeon).", "Its runs, timed or not, include those on the perfect crystal, and the semilocal search for the defect's structures."]}}